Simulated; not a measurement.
{"formula": "PdAg2F", "space_group": "P-6m2", "property": "optical response and colour of a metal", "method": {"name": "r²SCAN", "program": "dft", "known_error": "In our tests on 21 metals, its reflectance near 633 nm missed the measured one by 4 percentage points in the median, but by 19 to 28 in copper, TiN and AuAl₂, and in an earlier test by 38 in VN."}, "notes": ["The spectrum is that of independent particles, without local fields or spin–orbit coupling. The free electrons' damping isn't calculated, but taken as 0.1 eV. The transitions between bands are smeared by 0.1 eV, and their lifetimes, which would smooth peaks and dips, are left out.", "A reflectance is a flat surface's at normal incidence, and the colour is that of its mirror reflection in daylight. They and ε are means over polarisations. The film is free-standing and has that mean ε, and the sunlight is AM1.5G. The sphere is far smaller than the wavelength, and a value for a range is a mean over photon energy.", "r²SCAN puts the filled d bands of Ag too high, so any transitions from them begin too low, in a true metal by some tenths of an eV.", "The lowest plasmon is taken as the first energy at which ε₁ rises through zero with an ε₂ under 2, or under 5 if that zero is sharp."], "structure": {"cell": {"a": 2.889, "c": 8.124}, "sites": [["Pd", "1a", 0, 0, 0], ["Ag", "2h", "1/3", "2/3", 0.2782], ["F", "1b", 0, 0, 0.5]], "relaxed_in": "r²SCAN", "starting_structure": "a calculated one from the Alexandria database"}, "values": {"unscreened_plasma_energy_of_free_electrons_eV": 4.2, "least_unscreened_plasma_energy_over_polarisations_eV": 1.82, "polarisation_of_plasmon_and_onset": "across c", "lowest_plasmon_eV": null, "interband_onset_eV": null, "reflectance_percent": {"450 nm": 32, "550 nm": 38, "633 nm": 44, "650 nm": 46}, "permittivity_at_633_nm": {"ε1": 1.4, "ε2": 8.8}, "interband_ε2": {"0.5 eV": 8.8, "0.75 eV": 9.2, "1 eV": 7.8, "1.25 eV": 8.0, "1.5 eV": 8.2, "2 eV": 8.4, "3 eV": 6.3, "5 eV": 5.4}, "colour_CIELAB": {"L*": 68, "a*": 2, "b*": 8, "C*": 8}, "sunlight_absorbed_by_an_opaque_piece_percent": 52, "daylight_through_a_10_nm_film_percent": 47, "width_of_hyperbolic_range_eV": 0.59, "absorption_of_a_small_sphere_in_water_um2_per_um3": {"400 to 700 nm": 27, "700 to 1350 nm": 8.9}, "mean_interband_ε2_from_800_to_2500_nm": 8.3}, "ground_state": {"method": "r²SCAN", "program": "dft", "energy_above_hull_meV_per_atom": 23, "magnetic_order": "none"}, "notes_on_the_results": {"notes": ["The free electrons' plasma energy is 4.20 eV (5.0 across c and 1.8 along c). The plasmon is given for light polarised across c, where the crystal conducts best. That polarisation's ε₁ first rises through zero at 2.48 eV, but with an ε₂ of 5.0 that is too damped to count as a plasmon. That polarisation has no plasmon up to 24 eV.", "Up to 8 eV, the mean ε₂ of the transitions between bands has local peaks of 9.3 at 0.8 eV and 9.9 at 1.7 eV. For light polarised across c, the ε₂ of the transitions between bands is already over 1 at 0.3 eV, the lowest energy that is looked at, so no onset is given.", "At 633 nm, by axis, ε is −2.4 + 6.1i across c and 9.0 + 14i along c. Depending on the polarisation, it reflects 45% across c and 43% along c, a contrast of 2 points.", "The absorption of a small sphere of it in water has no strong, clear peak between 0.5 and 5 eV, but rises to 63 μm² per μm³ by 5 eV. The sphere's plasmon needs ε₁ near −3.5 and a small ε₂.", "From 0.53 eV to 1.12 eV the crystal is hyperbolic: ε₁ is negative for one polarisation and positive for another, and in both larger in size than ε₂. The loss matters least at 0.59 eV, where ε is −54 + 24i across c and 4.8 + 1.9i along c. Its lower end is set by the positive ε₁, and just beyond it ε is 2.1 + 2.6i along c. Its upper end is set by the negative ε₁, and just beyond it ε is −12 + 12i across c."]}, "run_times": {"this_property": ["r²SCAN single point with independent-particle optics (4 atoms, 1,350 k-points, 57 bands, k·p interpolation between the k-points): 38 s on 4 vCPUs (AMD EPYC)."]}}